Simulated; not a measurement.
{"formula": "XeNO3F", "space_group": "P2_1/c", "property": "effective masses", "method": {"name": "r²SCAN+rVV10 without spin–orbit coupling or phonons, as the bare bands' conductivity masses, averaged over each edge's carriers at 300 K", "program": "The DFT code and BoltzTraP2 26.3.1"}, "notes": ["A carrier's mass is the harmonic mean over directions.", "The distance to the next band is the least at one k-point, among the states within 0.1 eV of the edge.", "A density-of-states mass gives the effective density of states at 300 K, and can lie under the conductivity mass where a band isn't parabolic.", "Coordinates of k are in the reciprocal axes of the conventional cell.", "The remaining notes are on the crystal's structure and ground state.", "In a crystal of molecules, the gap in r²SCAN+rVV10 was typically 35 to 45% narrower than by G₀W₀ in our tests."], "caution": "Some of these results are doubtful; see the notes after them.", "structure": {"cell": {"a": 4.676, "b": 8.668, "c": 9.316, "beta": 91.07}, "sites": [["Xe", "4e", 0.1575, 0.042, 0.2773], ["N", "4e", 0.4871, 0.1837, 0.0393], ["O", "4e", 0.2897, 0.1245, 0.9731], ["O", "4e", 0.3218, 0.7382, 0.0082], ["O", "4e", 0.4909, 0.663, 0.3161], ["F", "4e", 0.1683, 0.0678, 0.6277]], "relaxed_in": "r²SCAN+rVV10", "starting_structure": "a measured one from the Crystallography Open Database"}, "values": {"electron_mass_mₑ": 3.4, "electron_masses_by_direction_mₑ": {"at 32° from a": 2.1, "at 32° from the normal to the ab plane": 4.1, "along b": 5.9}, "electron_density_of_states_mass_mₑ": 4.7, "effective_density_of_conduction_states_at_300_K_per_cm3": 2.5e+20, "conduction_bottom_at": "near k = (0.38, 0, −0.26)", "distance_to_the_next_conduction_band_eV": 0.0, "hole_mass_mₑ": 10, "hole_masses_by_direction_mₑ": {"at 5° from the normal to the ab plane": 7.2, "along b": 7.3, "at 5° from a": 38}, "hole_density_of_states_mass_mₑ": 8.7, "effective_density_of_valence_states_at_300_K_per_cm3": 6.4e+20, "valence_top_at": "Γ", "distance_to_the_next_valence_band_eV": 0.0}, "ground_state": {"method": "r²SCAN+rVV10", "program": "dft", "energy_above_hull_meV_per_atom": 176, "magnetic_order": "none"}, "notes_on_the_results": {"on_the_method": {"known_error": "We have no test on crystals of molecules or on bands as narrow as its electrons' and holes', whose masses depend strongly on the functional, and whose real carriers often hop as small polarons."}}, "run_times": {"this_property": ["r²SCAN+rVV10 single point with band energies, 6 runs (24 atoms, 24 k-points): from 14 s (bands at 12 k-points) to 55 s (bands at 320 k-points) on 16 vCPUs, summing to 3.8 min.", "BoltzTraP2, band interpolation and Boltzmann transport (24 atoms, 8 bands, 425 irreducible k-points): 24 s on 4 vCPUs (AMD EPYC).", "Together these used 63 vCPU-minutes."]}}